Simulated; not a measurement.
{"formula": "Nb6PdPt", "space_group": "I4/mmm", "property": "Bader charges", "method": {"name": "r²SCAN, with Bader's analysis of the density", "program": "our DFT code", "known_error": "In our tests on over 100 crystals, our DFT code's and VASP's mean charges of an element differed by 0.01 e in the median, and by about 0.3 e at most, in perchlorates, where our DFT code's match a calculation with all the electrons."}, "notes": ["Sites are numbered by element in the order of the structure's list, and are given only where an element's atoms differ by 0.05 e or more.", "A Bader charge is not an oxidation state: in a salt it's usually smaller, and in an alloy it also counts how the atoms share the space.", "Our own script averages the atoms' charges, and gives any maximum of the density on a bond between two like atoms of a non-metal or metalloid to those atoms.", "Electrons between the atoms, as in an electride, count as an atom's unless the density has a maximum there.", "The values leave out spin–orbit coupling."], "structure": {"cell": {"a": 4.693, "c": 12.561}, "sites": [["Nb", "4e", 0, 0, 0.25], ["Nb", "8g", 0, 0.5, 0.1269], ["Pd", "2a", 0, 0, 0], ["Pt", "2b", 0, 0, 0.5]], "relaxed_in": "r²SCAN", "starting_structure": "a calculated one from the Alexandria database"}, "values": {"mean_charges_e": {"Nb": 0.45, "Pd": -1.07, "Pt": -1.65}, "charges_of_unlike_sites_e": {"Nb1": 0.11, "Nb2": 0.63}, "mean_basin_volumes_Å3": {"Nb": 16.1, "Pd": 19.2, "Pt": 22.5}}, "ground_state": {"method": "r²SCAN", "program": "our DFT code", "energy_above_hull_meV_per_atom": 106, "magnetic_order": "none"}, "notes_on_the_results": {"notes": ["The remaining notes are on the crystal's structure and ground state.", "Another structure of this formula, one from the Materials Project in space group Pm-3, lies 82 meV per atom below the crystal."]}, "run_times": {"this_property": ["Our DFT code, r²SCAN single point with Bader charges (8 atoms, 800 k-points): 39 s on 4 vCPUs (Intel Xeon)."]}}